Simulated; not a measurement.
{"formula": "Ca3PbO", "space_group": "Pm-3m", "property": "surface energy and band edges", "of": {"face": "(1 0 0)", "terminations": ["CaPb, with Ca2O at 2.42 Å beneath it as cut", "Ca2O, with CaPb at 2.42 Å beneath it as cut"]}, "method": {"name": "r²SCAN on a slab", "program": "dft"}, "notes": ["The cut breaks 17.1 Ca–Pb (3.42 Å) and 4.3 Ca–O (2.42 Å) bonds per nm², for the two new faces together.", "The slab's two sides differ, so its energy and stress are their means, and any pair of numbers is in the order of the terminations.", "The slab is bare and stoichiometric. A learned potential (PET-OMat) chose its cut.", "The values leave out spin–orbit coupling.", "The remaining notes are on the crystal's structure and ground state.", "Without spin–orbit coupling, the gap in r²SCAN of a compound of Pb, Bi or Po can be far wider than the real one, as it is in PbTe and Bi₂Te₃.", "With spin–orbit coupling a gap in r²SCAN is usually too narrow, so it needn't be nearer the real one than the gap without."], "caution": "Some of these results are doubtful; see the notes after them.", "values": {"mean_surface_energy_J_per_m2": null, "ionisation_energy_eV": null, "electron_affinity_eV": null}, "structure": {"cell": {"a": 4.837}, "sites": [["Ca", "3c", 0, 0.5, 0.5], ["Pb", "1a", 0, 0, 0], ["O", "1b", 0.5, 0.5, 0.5]], "relaxed_in": "r²SCAN", "starting_structure": "a measured one from the Crystallography Open Database", "slab": {"atoms": 25, "thickness_A": 24.2, "surface_cell": {"a": 4.84, "b": 4.84, "gamma": 90.0}}}, "ground_state": {"method": "r²SCAN", "program": "dft", "energy_above_hull_meV_per_atom": 0, "magnetic_order": "none"}, "notes_on_the_results": {"notes": ["Those differ slightly, which adds to the error of any difference between the runs, and can by itself fail a check.", "As cut, the slab seems to have an electric field inside, from a polar cut or from charge that passes between its sides, and it wasn't relaxed. Another termination of this face needn't have one. Such a field tilts a slab's levels, and makes its energy depend on its thickness. So its figures are unreliable, and none is given as a value."], "on_the_method": {"known_error": "None applies, since it gives no value."}}, "run_times": {"this_property": ["The learned potential PET-OMat, first guess at the structure, which DFT may not use (5 atoms): 8 s on 4 vCPUs (AMD EPYC).", "The learned potential PET-OMat, screening and relaxations of candidate slabs, 3 runs (at most 128 atoms): from 34 s (1 face) to 1.9 min (7 faces) on 16 vCPUs (AMD EPYC), summing to 3.1 min.", "r²SCAN single point, 8 runs: from 8 s (5 atoms, 252 k-points) to 67 s (25 atoms, 36 k-points, cell with vacuum) on 4 vCPUs (Intel Xeon), summing to 4.0 min.", "r²SCAN single point, 9 runs: from 14 s (10 atoms, 1,008 k-points) to 56 s (80 atoms, 15 k-points, cell with vacuum) on 16 vCPUs, summing to 4.0 min.", "r²SCAN relaxation in a fixed cell, 7 runs (cell with vacuum): from 36 s (30 atoms, 15 k-points, 5 steps) to 97 s (50 atoms, 32 k-points, 6 steps) on 16 vCPUs, summing to 6.2 min.", "r²SCAN single point, 2 runs (72 k-points, cell with vacuum): 72 s (30 atoms) and 7.2 min (50 atoms) on 16 vCPUs.", "r²SCAN single point (30 atoms, 15 k-points, cell with vacuum): 3.5 min on 4 vCPUs (Intel Xeon).", "HSE06 single point (5 atoms, 128 k-points): 9 s on 16 vCPUs (AMD EPYC).", "HSE06 single point with band energies (5 atoms, 128 k-points, bands at 2 k-points): 13 s on 16 vCPUs (AMD EPYC).", "r²SCAN single point with band energies, 2 runs (5 atoms, bands at 1 k-point): 6 s (128 k-points) and 7 s (256 k-points) on 4 vCPUs (Intel Xeon).", "r²SCAN single point with band energies, 2 runs (cell with vacuum): 45 s (35 atoms, 30 k-points, bands at 22 k-points) and 2.2 min (80 atoms, 15 k-points, bands at 14 k-points) on 16 vCPUs (AMD EPYC).", "HSE06 single point (30 atoms, 15 k-points, cell with vacuum): 17 min on 16 vCPUs (AMD EPYC).", "HSE06 single point, 2 runs (cell with vacuum): 42 s (25 atoms, 12 k-points) and 3.4 min (60 atoms, 6 k-points) on 16 vCPUs (AMD EPYC).", "Together these used 13 vCPU-hours.", "These runs were for 5 cuts of its faces together."]}}